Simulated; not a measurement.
{"material": "amorphous Hf₅₉La₃₀Si₁₁ oxide", "family": "amorphous high-κ oxides", "design": {"base": "Hf", "second": "La", "second_percent": 30, "third": "Si", "third_percent": 11, "fourth": null, "fourth_percent": 0, "nitrogen": 0}, "nominal_atomic_percent": {"Hf": 20.7, "La": 10.53, "O": 64.91, "Si": 3.86}, "method": "One cell of this glass, which learned potentials quenched from the melt and DFT then relaxed. One cell's values scatter about the glass's. Springs kept the hot anions from pairing. So fast a quench leaves more disorder than a real glass has, and the composition may really crystallise or unmix. VASP then calculated the cells in r²SCAN+rVV10 at one k-point, without spin. A cell counts as relaxed if no force is over 0.15 eV/Å. A learned potential proposes how the ions follow a strain or a field, and directions in which it slides are pinned. That can leave one cell's modulus a fifth too high. The moduli are Voigt's averages, an upper bound. Neighbours are counted within 1.32 times the cation's usual distance to its three nearest anions, and their means are over the cations. The mean bond length averages each kind of bond's median. The formation energy is from the elements' crystals and molecules, whose runs had their own cutoff and k-meshes, with no correction. The electrons' responses are plain r²SCAN's. The spectrum is of independent electrons on a finer mesh, with the empty bands raised by HSE06's shift. Tauc's line is fitted where α is 30,000 to 200,000 per cm, and no gap is given where it ends well below the cells' lowest transitions. The index is at 633 nm, from ε∞ in a finite field, with that spectrum's dispersion.", "check_against_measurements": {"summary": "Against measurements on dense films and bulk glasses of oxides and oxynitrides, this method's mean error, and its root-mean-square error in a change, were: density 1% low and 5% (45 cases); Young's modulus 18% low and 21% (29 cases); index 1% high and 3% (34 cases); dielectric constant κ 3% low and 37% (76 cases); Tauc gap 13% low and 23% (31 cases, and 1 with no value). Over amorphous materials of all sorts, they were 1% high and 2% for 50 bond lengths, and 1% high and 13% for 53 coordination numbers. No formation energy or thermal conductivity was compared.", "properties": {"density": {"bar": "met", "least_change_taken_as_resolved": "12%"}, "Young's modulus": {"bar": "missed, with an error in a change of 21% (23% among films), against a bar of 11% and 64% for predicting no change", "least_change_taken_as_resolved": "26%"}, "refractive index": {"bar": "missed, with an error in a change of 4.1% among films, against a bar of 3.5% and 19% for predicting no change", "least_change_taken_as_resolved": "7%"}, "dielectric constant κ": {"bar": "missed, with an error in a change of 37% (45% among films), against a bar of 15% and 90% for predicting no change", "least_change_taken_as_resolved": "57%"}, "Tauc gap": {"bar": "missed, with an error in a change of 23%, against a bar of 9% and 39% for predicting no change", "least_change_taken_as_resolved": "26%"}, "mean bond length": {"bar": "missed, with an error in a change of 2.7% among films, against a bar of 2% and 22% for predicting no change", "least_change_taken_as_resolved": "4%"}, "mean coordination number": {"bar": "missed, with an error in a change of 13% (15% among films), against a bar of 10% and 69% for predicting no change", "least_change_taken_as_resolved": "17%"}}}, "known_limit": "In the comparison with measurements, five of nine films with much La or Zr had a calculated κ of 1.6 to 1.8 times the measured one, though two of LaLuO₃ had a third too little. So a rise in κ that comes from adding either may not be real.", "atoms_in_the_cell": {"Hf": 20, "La": 10, "O": 63, "Si": 4}, "density_g_per_cm3": 7.313, "youngs_modulus_gpa": 70.297, "mean_coordination": 5.941, "mean_bond_length_angstrom": 2.181, "formation_energy_ev_per_atom": -3.655, "static_dielectric_constant": 19.87, "refractive_index": 1.973, "tauc_gap_ev": 5.715, "bulk_modulus_gpa": 94.044, "shear_modulus_gpa": 25.555, "electronic_dielectric_constant": 3.791, "hse06_gap_between_levels_at_gamma_ev": 5.537, "failures": [], "structure_from_the_learned_potential": {"cubic_cell_side_angstrom": 11.117, "positions_angstrom": {"Hf": [[3.766, 8.561, 1.125], [1.229, 5.554, 0.739], [7.232, 1.479, 1.19], [1.115, 8.207, 8.725], [3.285, 10.788, 6.693], [4.939, 3.029, 2.648], [2.077, 3.308, 9.519], [1.188, 1.837, 5.613], [9.14, 1.444, 4.181], [7.233, 4.535, 5.031], [4.45, 3.461, 6.382], [8.16, 0.503, 9.496], [4.939, 7.475, 5.738], [8.467, 9.297, 4.789], [7.128, 5.918, 8.009], [6.763, 1.06, 6.631], [2.935, 6.217, 3.326], [0.669, 0.403, 8.48], [1.815, 5.121, 6.623], [3.837, 6.187, 9.16]], "La": [[6.158, 3.25, 9.539], [6.29, 6.544, 2.437], [8.337, 8.777, 0.869], [5.448, 10.26, 3.883], [8.755, 4.683, 0.505], [0.769, 9.572, 3.488], [10.509, 5.909, 3.784], [5.717, 9.058, 9.217], [9.672, 3.565, 7.435], [10.81, 1.524, 0.533]], "O": [[9.882, 10.722, 4.035], [1.551, 9.825, 7.605], [7.695, 7.79, 8.233], [10.466, 5.897, 1.347], [3.754, 9.074, 5.779], [3.496, 0.043, 0.149], [5.998, 4.623, 6.906], [0.725, 7.44, 10.684], [7.691, 6.557, 0.623], [1.294, 0.52, 1.828], [6.219, 3.325, 1.11], [10.873, 2.364, 4.339], [1.853, 9.144, 1.201], [5.696, 5.582, 9.589], [2.709, 5.04, 10.397], [0.864, 3.903, 8.057], [3.397, 1.982, 2.036], [4.914, 0.458, 5.803], [7.574, 0.168, 4.968], [4.372, 7.859, 3.091], [3.894, 2.314, 9.909], [0.064, 5.045, 5.838], [5.671, 8.75, 0.477], [8.199, 11.054, 0.398], [10.395, 7.824, 8.252], [7.854, 2.033, 8.117], [9.823, 8.035, 4.119], [1.382, 7.391, 3.809], [3.551, 8.012, 9.997], [5.92, 0.796, 10.404], [6.517, 8.698, 5.471], [10.084, 0.923, 9.452], [9.131, 9.483, 6.716], [5.281, 2.182, 7.556], [2.917, 6.745, 1.292], [0.561, 3.76, 11.014], [8.798, 9.61, 9.465], [4.506, 4.961, 2.697], [5.981, 1.181, 2.695], [10.832, 1.374, 6.918], [3.572, 10.366, 2.475], [4.101, 10.851, 8.742], [1.536, 4.945, 2.615], [2.139, 6.702, 7.916], [8.132, 2.668, 5.545], [2.516, 3.391, 5.594], [8.107, 4.944, 3.275], [5.134, 7.179, 7.694], [6.111, 6.169, 4.709], [2.238, 1.349, 7.453], [3.45, 4.391, 7.964], [3.373, 5.966, 5.397], [8.396, 5.399, 6.433], [6.911, 10.777, 8.018], [8.279, 4.763, 9.123], [0.671, 9.854, 10.008], [8.189, 2.393, 10.708], [5.519, 3.253, 4.638], [8.851, 1.976, 2.281], [2.012, 0.14, 5.078], [10.526, 9.32, 1.248], [7.386, 9.036, 2.97], [1.39, 1.47, 10.001]], "Si": [[0.598, 8.946, 0.253], [9.036, 8.717, 8.11], [4.289, 0.746, 10.023], [2.9, 0.49, 1.642]]}}, "structure_relaxed_by_dft": {"cubic_cell_side_angstrom": 11.135, "positions_angstrom": {"Hf": [[3.848, 8.663, 1.42], [1.327, 5.608, 0.615], [7.311, 1.599, 1.293], [1.342, 8.179, 8.735], [3.294, 10.865, 6.853], [4.816, 3.008, 2.623], [2.119, 3.271, 9.371], [1.153, 1.844, 5.886], [9.128, 1.359, 4.357], [7.128, 4.465, 4.939], [4.476, 3.103, 6.391], [8.22, 0.368, 9.647], [4.909, 7.494, 5.487], [8.415, 9.288, 4.83], [7.044, 5.905, 7.769], [6.865, 1.083, 6.894], [2.816, 6.238, 3.273], [0.685, 0.352, 8.714], [1.833, 5.057, 6.444], [3.831, 6.09, 8.899]], "La": [[6.254, 3.329, 9.704], [6.203, 6.196, 2.192], [8.373, 8.858, 1.241], [5.44, 10.512, 4.082], [9.051, 4.985, 11.113], [0.812, 9.706, 3.46], [10.374, 5.934, 3.639], [5.689, 8.905, 9.193], [9.672, 3.592, 7.245], [10.823, 1.764, 0.609]], "O": [[9.955, 10.688, 4.217], [1.647, 9.875, 7.679], [7.758, 7.682, 8.312], [10.579, 5.984, 1.25], [3.974, 9.282, 5.886], [3.593, 0.07, 0.233], [5.937, 4.484, 6.774], [0.86, 7.434, 10.7], [7.772, 6.65, 0.618], [1.229, 0.483, 1.827], [6.131, 3.404, 1.14], [10.727, 2.439, 4.778], [1.958, 9.201, 1.158], [5.706, 5.634, 9.484], [2.768, 5.028, 10.275], [0.871, 3.723, 7.796], [3.247, 2.01, 2.044], [4.809, 0.895, 5.948], [7.591, 0.147, 5.209], [4.376, 7.886, 3.264], [3.917, 2.349, 9.986], [0.085, 5.163, 5.667], [5.556, 8.628, 0.43], [8.152, 11.093, 0.503], [10.531, 7.795, 8.378], [8.08, 1.921, 8.273], [9.369, 7.972, 3.685], [1.258, 7.481, 3.653], [3.402, 7.978, 9.488], [6.015, 0.911, 10.513], [6.546, 8.659, 5.396], [10.156, 0.794, 9.774], [9.158, 9.257, 6.722], [5.48, 2.203, 7.863], [3.016, 6.826, 1.27], [0.492, 3.94, 10.796], [8.865, 9.562, 9.504], [4.327, 4.926, 2.663], [5.945, 1.265, 2.71], [10.841, 1.206, 7.172], [3.511, 10.462, 2.626], [4.186, 10.901, 8.843], [1.497, 4.953, 2.51], [2.038, 6.552, 7.787], [8.029, 2.638, 5.636], [2.573, 3.291, 5.531], [8.03, 4.83, 3.193], [5.173, 7.064, 7.455], [6.082, 6.14, 4.55], [2.302, 1.443, 7.661], [3.451, 4.272, 7.845], [3.264, 6.087, 5.283], [8.343, 5.419, 6.246], [6.914, 10.716, 8.166], [8.249, 4.737, 8.878], [0.755, 9.817, 10.026], [8.36, 2.579, 10.949], [5.419, 3.251, 4.565], [8.927, 1.846, 2.464], [1.992, 0.192, 5.252], [10.617, 9.267, 1.257], [7.306, 9.65, 3.042], [1.412, 1.546, 10.135]], "Si": [[0.673, 8.935, 0.252], [9.126, 8.596, 8.191], [4.391, 0.796, 10.116], [2.845, 0.496, 1.654]]}}, "run_times": ["melt and quench on the learned potential PET-MAD-S 1.6 (with VASP's single points, to correct its pressure), 6 runs (97 to 102 atoms): 4,172 to 11,183 s each on 4 vCPUs (AMD EPYC, Intel Xeon).", "r²SCAN+rVV10 relaxation in VASP, 6 runs (97 to 102 atoms): 709 to 2,314 s each on 16 vCPUs (AMD EPYC, Intel Xeon).", "r²SCAN response to a field in VASP, 4 runs (97 to 102 atoms): 1,216 to 4,374 s each on 16 vCPUs (AMD EPYC, Intel Xeon).", "r²SCAN+rVV10 force constants in VASP, 4 runs (97 to 102 atoms): 734 to 1,434 s each on 16 vCPUs (AMD EPYC, Intel Xeon).", "r²SCAN+rVV10 elastic constants in VASP, 6 runs (97 to 102 atoms): 1,402 to 3,711 s each on 16 vCPUs (AMD EPYC).", "HSE06 levels in VASP, 4 runs (97 to 102 atoms): 359 to 520 s each on 16 vCPUs (AMD EPYC).", "r²SCAN optical spectrum in VASP, 4 runs (97 to 102 atoms): 882 to 1,553 s each on 16 vCPUs (AMD EPYC)."]}